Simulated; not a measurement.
{"formula": "Rb2NaCuCl6", "space_group": "Fm-3m", "property": "relaxed structure and formation energy", "method": {"name": "r²SCAN+rVV10", "program": "dft"}, "notes": ["A learned potential took the relaxation's first steps, and DFT finished it. No distortion of lower symmetry was looked for, except any that an order of spins or orbitals brings, so the crystal may be unstable against one.", "The hull is built from a list of measured and predicted phases of these elements, in the same method. Most of those were relaxed by a learned potential and then loosely by DFT, which in a few left the potential's cell as it was.", "In our tests the cohesive energies of 22 transition metals missed by 0.4 eV per atom on average, and a compound carries its elements' errors in proportion.", "The formation energy is relative to bcc Rb, bcc Na, fcc Cu and Cl₂ molecules.", "Our list of phases has no other structure of this formula, so none was compared.", "Its gap is called direct or indirect in the zone of the magnetic cell, which is twice as large as the crystal's primitive cell and folds its bands.", "Without a U, the gap in r²SCAN+rVV10 of a compound with moments on an open d shell can be several times too narrow.", "r²SCAN+rVV10 can choose the wrong magnetic order, or give one to a crystal that really has none."], "values": {"formation_energy_eV_per_atom": -1.621, "energy_above_hull_meV_per_atom": 24, "cohesive_energy_eV_per_atom": 3.1, "band_gap_eV": 0.52, "gap_is_direct": false, "least_direct_gap_eV": 0.66, "density_g_per_cm3": 3.1, "volume_Å3_per_atom": 25.15, "magnetic_order": "antiferromagnetic", "kind_of_order_is_decided_in_this_method": true, "net_moment_μB_per_formula_unit": 0.0, "dimensions_of_bonding": 3, "is_polar": false, "nearest_neighbours_Å": {"Cu–Cl": 2.34, "Na–Cl": 2.67, "Rb–Cl": 3.55}, "neighbours": {"Rb": "12 Cl at 3.55 Å [RbCl₁₂ cuboctahedron]", "Na": "6 Cl at 2.67 Å [NaCl₆ octahedron]", "Cu": "6 Cl at 2.34 Å [CuCl₆ octahedron]", "Cl": "1 Cu at 2.34 Å, 1 Na at 2.67 Å and 4 Rb at 3.55 Å"}, "lowest_mixture_of_other_formulas": [{"formula": "Rb2CuCl4", "space_group": "Cmce", "share_of_atoms": 0.35, "formation_energy_eV_per_atom": -1.693, "structure_is_from": "the Materials Project"}, {"formula": "RbCuCl3", "space_group": "I4/mcm", "share_of_atoms": 0.25, "formation_energy_eV_per_atom": -1.451, "structure_is_from": "the Materials Project"}, {"formula": "NaCl", "space_group": "Fm-3m", "share_of_atoms": 0.2, "formation_energy_eV_per_atom": -2.147, "structure_is_from": "the Materials Project"}, {"formula": "RbCl3", "space_group": "Pnma", "share_of_atoms": 0.2, "formation_energy_eV_per_atom": -1.3, "structure_is_by_analogy": true}], "energy_above_that_mixture_meV_per_atom": 24}, "structure": {"cell": {"a": 10.02}, "sites": [["Rb", "8c", 0.25, 0.25, 0.25], ["Na", "4a", 0, 0, 0], ["Cu", "4b", 0.5, 0.5, 0.5], ["Cl", "24e", 0.2666, 0, 0]], "relaxed_in": "r²SCAN+rVV10", "before_relaxation": {"source": "a calculated one from the Alexandria database", "space_group": "Fm-3m", "cell": {"a": 10.277}, "sites": [["Rb", "8c", 0.25, 0.25, 0.25], ["Na", "4a", 0, 0, 0], ["Cu", "4b", 0.5, 0.5, 0.5], ["Cl", "24e", 0.2686, 0, 0]]}}, "notes_on_the_results": {"notes": ["Through its 6 Cl, Na shares corners with 6 Cu. Through its 6 Cl, Cu shares corners with 6 Na. That count leaves out Rb."], "on_the_method": {"known_error": "On compounds with a large volume per atom in our tests, it missed measured formation enthalpies by 0.06 eV per atom and volumes by 1.7% on average. Its competing phases and elements may have used any of our builds. Put on one zero, their energies agreed within 0.13 meV per atom in nine of ten, but about one magnetic run in fifty ended in another state."}}, "run_times": {"relaxation_and_ground_state": ["The learned potential PET-MAD, first guess at the structure, which DFT may not use (10 atoms): 12 s on 4 vCPUs (AMD EPYC).", "r²SCAN+rVV10 single point, 7 runs: from 7 s (10 atoms, 4×4×4 k-mesh, light settings) to 33 s (20 atoms, 32 k-points, spin-polarised, light settings) on 4 vCPUs (Intel Xeon), summing to 2.1 min.", "r²SCAN+rVV10 single point (20 atoms, 72 k-points, spin-polarised): 11 s on 16 vCPUs (Intel Xeon).", "r²SCAN+rVV10 relaxation (10 atoms, 4×4×4 k-mesh, spin-polarised, 4 steps): 7 s on 16 vCPUs (Intel Xeon).", "r²SCAN+rVV10 single point with band energies, 2 runs (20 atoms, 72 k-points, spin-polarised): 27 s (bands at 19 k-points) and 30 s (bands at 48 k-points) on 16 vCPUs (Intel Xeon).", "Together these used 29 vCPU-minutes."]}}